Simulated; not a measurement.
{"formula": "CsOH·3H2O", "space_group": "P2_1/c", "property": "doping limits", "method": {"name": "r²SCAN+rVV10 supercells of the charged native defects, at one k-point, corrected for their size, and set against HSE06's band edges", "program": "VASP 6.6.1, with our DFT code for the band edges and the permittivity, and pydefect 0.10.1 for the correction", "known_error": "Where two crystals' limits differed by 0.75 eV or more, the one with the lower value had reached the higher measured carrier density in 26 of 26 p-type pairs, mostly against three oxides, and 36 of 47 n-type ones, and in wide gaps the limits can be too hopeful by 0.7 eV or more."}, "notes": ["A limit is the Fermi level at which the first of these native defects costs nothing, and says nothing of whether a dopant dissolves or is shallow.", "The remaining notes are on the crystal's structure and ground state.", "The gap in r²SCAN+rVV10 is typically 20 to 30% too narrow, by our tests."], "caution": "Some of these results are doubtful; see the notes after them.", "values": {"host_band_gap_eV": 6.51, "p_type_limit_above_valence_band_eV": null, "n_type_limit_below_conduction_band_eV": 2.25, "growth_for_these_limits": "the best for each doping", "are_only_lower_bounds": true}, "structure": {"cell": {"a": 8.597, "b": 5.923, "c": 12.125, "beta": 127.78}, "sites": [["Cs", "4e", 0.1822, 0.1578, 0.2428], ["O", "4e", 0.002, 0.7067, 0.0973], ["O", "4e", 0.2696, 0.6281, 0.4361], ["O", "4e", 0.3042, 0.5345, 0.111], ["O", "4e", 0.4957, 0.1831, 0.1369], ["H", "4e", 0.1129, 0.1207, 0.4807], ["H", "4e", 0.1152, 0.6448, 0.1048], ["H", "4e", 0.3013, 0.6491, 0.0518], ["H", "4e", 0.3419, 0.5129, 0.5102], ["H", "4e", 0.3532, 0.6577, 0.4073], ["H", "4e", 0.4294, 0.6295, 0.263], ["H", "4e", 0.4235, 0.1724, 0.6268]], "relaxed_in": "r²SCAN+rVV10", "starting_structure": "a measured one from the Crystallography Open Database"}, "ground_state": {"method": "r²SCAN+rVV10", "program": "our DFT code", "energy_above_hull_meV_per_atom": 0, "magnetic_order": "none"}, "notes_on_the_results": {"notes": ["The limits are from vacancies of Cs, O and H; the vacancy of a whole OH ion; interstitial Cs, O and H; the antisites O on Cs, O on H, Cs on O and H on O. Of the sites of O and H, only three each were calculated. Net charges are in brackets, with any spin. With its electrons paired, each is taken at its usual charges, or, if it has none, at growing charges of both signs, up to one that is too great for it, and beyond 4 only as far as its ions' full charges lead. Unpaired electrons are tried where one of those states has a level for them. A listed state needn't be the defect's stable one anywhere in the gap, and at a high charge may include carriers that the host traps beside it. No molecular ion was calculated as an interstitial. The supercell has 96 atoms, and its images lie 10.4 Å apart. There, at one mean-value k-point, away from Γ, VASP relaxed 76 defect structures with PBEsol, and then, with r²SCAN+rVV10, each defect's best at each charge that it held. A relaxation stops, often at its first step in the second functional, once it is predicted to gain under 4 meV more in the first or 8 meV in the second, and that gain is counted. One that runs out of steps may have up to 50 meV left. The size correction (after Kumagai and Oba) uses a static permittivity of 6.7 to 7.7 by axis.", "Aligned by the mean electrostatic potential, HSE06's valence-band top lies 0.78 eV below r²SCAN+rVV10's, and its conduction-band bottom 0.38 eV above r²SCAN+rVV10's, whose gap is 5.35 eV with the supercell's settings. The chemical potentials are bounded by the crystal's competing phases, calculated in our DFT code with r²SCAN+rVV10 at 0 K, and by H₂ and O₂ at 1000 K and 1 bar, with free energies from CODATA and the NIST-JANAF tables. Any lower form of its own formula is ignored.", "p-type limit: not settled, since the atoms didn't settle around one form of interstitial H (+), which might pin first. The structures that did settle put it at 2.40 eV or more, counted from the valence-band top into the gap. With the Fermi level at that value, the O vacancy (2+) and interstitial H (+) cost nothing. This is with chemical potentials, counted from the elements at 0 K, of −2.86 eV for Cs, −1.10 eV for O and −1.06 eV for H, in equilibrium with O₂ gas at 1000 K and 1 bar.", "In that growth, with the Fermi level at the valence-band top, the formation energies, in the order in which the donors would pin it, are −4.80 eV for the O vacancy (2+), −2.40 eV for interstitial H (+), −2.31 eV for the OH vacancy (+), −5.11 eV for the O vacancy (3+, spin 1/2), −1.18 eV for interstitial Cs (+), −2.13 eV for O on H (3+), −1.32 eV for O on H (2+, spin 1/2), −1.19 eV for O on Cs (2+, spin 1/2), −1.08 eV for O on Cs (3+, spin 1), −1.09 eV for O on Cs (4+, spin 1/2), 0.06 eV for H on O (+), 0.56 eV for Cs on O (+), 0.59 eV for O on H (+) and 1.51 eV for O on Cs (+). Where a defect costs more at a greater charge, by these energies it never takes that charge with the Fermi level in the gap. For Cs on O (3+) and H on O (2+) there is only a rough estimate from PBEsol, by which each would pin the Fermi level later. Around the O vacancy (2+), one O atom nearby moves 1.2 Å, to lie between two empty sites, and then has 1 H at 0.97 Å, while one other O atom moves 0.6 Å towards the site.", "n-type limit: 2.25 eV, counted from the conduction-band bottom into the gap. With the Fermi level there, the H vacancy (−) costs nothing. This is in the growth that favours n-type doping most, with chemical potentials, counted from the elements at 0 K, of −2.23 eV for Cs, −1.87 eV for O and −0.71 eV for H, in equilibrium with H₂ gas at 1000 K and 1 bar and solid CsOH·2H₂O from the Materials Project.", "In that growth, with the Fermi level at the conduction-band bottom, the formation energies, in the order in which the acceptors would pin it, are −2.25 eV for the H vacancy (−), −3.63 eV for interstitial O (2−), −1.78 eV for the Cs vacancy (−), −1.36 eV for O on H (2−, spin 1/2), −0.43 eV for interstitial H (−), 0.31 eV for interstitial O (−, spin 1/2), 0.39 eV for O on H (−) and 1.83 eV for O on Cs (−). For O on Cs (3−), O on H (3−), Cs on O (−) and Cs on O (3−) there is only a rough estimate from PBEsol, by which each would pin the Fermi level later. Around the H vacancy (−), its nearest O (at first 0.99 Å away) moves about 0.4 Å outwards.", "HSE06 often falls short in a gap this wide. DD-RSH-CAM, a hybrid whose exact exchange follows the crystal's screening in r²SCAN, puts the band edges 9.5 eV apart, by our DFT code and without spin–orbit coupling. In oxides that is often 0.5 eV or more too wide. With its edges in place of HSE06's, the same defects would give an n-type limit of 3.14 eV. That can't be trusted across so large a difference, but the limits from HSE06 are probably too hopeful.", "Cs on O (2+) is left out, since it doesn't hold that charge here, and takes electrons from the valence band or from distant atoms. O on H (4+) is left out, since it gave no energy, so a limit may in truth lie deeper in the gap. Whether a defect holds a charge was tested only in PBEsol or r²SCAN, so a state that is left out might be held with the Fermi level between r²SCAN's band edge and HSE06's. One of the runs for each of O on Cs (+), O on Cs (3+, spin 1) and Cs on O (+) gave no usable energy, so a cheaper form may have been missed.", "The remaining notes are on the crystal's structure and ground state.", "Its volume ends 6% smaller than in the measured structure from which it began. The calculation leaves out thermal and zero-point expansion."]}, "run_times": {"this_property": ["Our DFT code, r²SCAN single point, 2 runs (48 atoms): 7 s (24 k-points) and 13 s (80 k-points) on 16 vCPUs (AMD EPYC).", "Our DFT code, r²SCAN single point with band energies, 2 runs (48 atoms, 24 k-points): 8 s (bands at 21 k-points) and 16 s (bands at 72 k-points) on 16 vCPUs (AMD EPYC).", "Our DFT code, HSE06 single point with band energies (48 atoms, 12 k-points, bands at 2 k-points): 1.9 min on 16 vCPUs (AMD EPYC).", "Our DFT code, r²SCAN single point with band energies (48 atoms, 48 k-points, bands at 4 k-points): 9 s on 16 vCPUs (AMD EPYC).", "Our DFT code, r²SCAN DFPT Γ-point phonons, permittivity and Born charges with their ground state (48 atoms, 24 k-points, further k-points of its own for the field's response): 74 s on 16 vCPUs (AMD EPYC).", "pydefect, finite-size charge corrections, 96 runs: 2 to 3 s each on 4 vCPUs, summing to 4.3 min.", "Our DFT code, r²SCAN DFPT permittivity and Born charges with their ground state (48 atoms, 24 k-points, further k-points of its own for the field's response): 58 s on 16 vCPUs (Intel Xeon).", "Our DFT code, RPA@r²SCAN dielectric matrix at one q-point with its ground state (48 atoms, 2 k-points, 2,036 empty bands, 150 eV screening cutoff): 73 s on 16 vCPUs (AMD EPYC).", "Our DFT code, DD-RSH-CAM single point (48 atoms, 12 k-points): 74 s on 16 vCPUs (AMD EPYC).", "Our DFT code, DD-RSH-CAM's screened stand-in single point with band energies (48 atoms, 12 k-points, bands at 2 k-points): 1.7 min on 16 vCPUs (AMD EPYC).", "Its runs, timed or not, include those on the perfect crystal, and any on an element, but not those behind its hull of competing phases."]}}